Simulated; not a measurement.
{"formula": "Zr2Pd", "space_group": "I4/mmm", "property": "optical response and colour of a metal", "method": {"name": "r²SCAN", "program": "our DFT code", "known_error": "In our tests on 21 metals, its reflectance near 633 nm missed the measured one by 4 percentage points in the median, but by 19 to 28 in copper, TiN and AuAl₂, and in an earlier test by 38 in VN."}, "notes": ["The spectrum is that of independent particles, without local fields or spin–orbit coupling. The free electrons' damping isn't calculated, but taken as 0.1 eV. The transitions between bands are smeared by 0.1 eV, and their lifetimes, which would smooth peaks and dips, are left out.", "A reflectance is a flat surface's at normal incidence, and the colour is that of its mirror reflection in daylight. They and ε are means over polarisations. The film is free-standing and has that mean ε, and the sunlight is AM1.5G. The sphere is far smaller than the wavelength, and a value for a range is a mean over photon energy. The dip is the lowest clear local minimum from 390 to 750 nm, and its place is only rough.", "The lowest plasmon is taken as the first energy at which ε₁ rises through zero with an ε₂ under 2, or under 5 if that zero is sharp. The strongest peak of energy loss can lie far higher. Over 8 eV ε₁ often grazes zero, so the plasmon can be many eV wide, and another zero could have counted. Its energy hasn't been tested against measurement."], "caution": "The crystal's structure or ground state is in some doubt; see the notes after the results.", "values": {"unscreened_plasma_energy_of_free_electrons_eV": 4.57, "least_unscreened_plasma_energy_over_polarisations_eV": 4.31, "polarisation_of_plasmon_and_onset": "none, as they are those of the mean ε", "lowest_plasmon_eV": 12.82, "interband_onset_eV": null, "reflectance_percent": {"450 nm": 60, "550 nm": 61, "633 nm": 63, "650 nm": 64}, "permittivity_at_633_nm": {"ε1": -7.0, "ε2": 28}, "dip_in_reflectance": {"wavelength_nm": 480, "reflectance_percent": 57}, "interband_ε2": {"0.5 eV": 26, "0.75 eV": 40, "1 eV": 44, "1.25 eV": 30, "1.5 eV": 33, "2 eV": 26, "3 eV": 13, "5 eV": 10}, "plasmonic_quality_−ε1/ε2_at_633_nm": 0.25, "colour_CIELAB": {"L*": 83, "a*": 1, "b*": 2, "C*": 2}, "sunlight_absorbed_by_an_opaque_piece_percent": 38, "daylight_through_a_10_nm_film_percent": 18, "width_of_hyperbolic_range_eV": 0.0, "absorption_of_a_small_sphere_in_water_um2_per_um3": {"400 to 700 nm": 14, "700 to 1350 nm": 3.8}, "mean_interband_ε2_from_800_to_2500_nm": 35}, "structure": {"cell": {"a": 3.333, "c": 10.811}, "sites": [["Zr", "4e", 0, 0, 0.3436], ["Pd", "2a", 0, 0, 0]], "relaxed_in": "r²SCAN", "starting_structure": "a measured one from the Crystallography Open Database"}, "ground_state": {"method": "r²SCAN", "program": "our DFT code", "energy_above_hull_meV_per_atom": 0, "magnetic_order": "none"}, "notes_on_the_results": {"notes": ["The free electrons' plasma energy is 4.57 eV (4.7 across c and 4.3 along c). The mean ε₁ first rises through zero at 0.65 eV, but with an ε₂ of 40 that is too damped to count as a plasmon. The lowest zero that is sharp, or has little loss, is the plasmon at 12.82 eV.", "Up to 8 eV, the mean ε₂ of the transitions between bands has local peaks of 46 at 0.9 eV, 40 at 1.7 eV and 15 at 4.6 eV. It is already over 1 at 0.3 eV, the lowest energy that is looked at, so no onset is given. A clear window, in which it stays under 1 just above the plasmon, is looked for only where the plasmon lies under 5 eV.", "At 633 nm, depending on the polarisation, it reflects 65% across c and 60% along c, a contrast of 5 points.", "Between 0.5 and 5 eV, a small sphere of it in water absorbs with its most prominent peak at 3.56 eV, where its cross-section for each volume is 48 μm² per μm³ and ε is −2.7 + 7.6i for the polarisation that absorbs most. The sphere's plasmon needs ε₁ near −3.5 and a small ε₂.", "From 0.75 eV to 1.51 eV, ε₁ is negative for one polarisation and positive for another, and that is the widest of several such stretches. But to count as hyperbolic it has to be larger in size than ε₂ in both, and no such range is 0.05 eV wide. Within that stretch it comes nearest at 1.31 eV, where ε is 11 + 33i across c and −8.7 + 26i along c.", "The remaining notes are on the crystal's structure and ground state.", "Only estimates put some other structures of this formula higher, so one may still be lower. They rest partly on a stored DFT result in VASP's r²SCAN, shifted by a fit to the scale of our DFT code's r²SCAN, and partly on a structure that a learned potential relaxed, and DFT didn't."]}, "run_times": {"this_property": ["Our DFT code, r²SCAN single point with independent-particle optics (3 atoms, 972 k-points, 34 empty bands): 3.0 min on 4 vCPUs (Intel Xeon)."]}}